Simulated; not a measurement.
{"material": "A free film of tetragonal (P4₂/nmc) ZrO2 with (112) faces, 7 layers of cations thick, at its crystal's own lattice, bare", "series": ["A free film of tetragonal (P4₂/nmc) ZrO2 with (112) faces, at its crystal's own lattice, bare. What changes is the thickness.", "A free film of a compound in the phase tetragonal (P4₂/nmc) with (112) faces, 7 layers of cations thick, at its crystal's own lattice, bare. What changes is the compound.", "A free film of ZrO2 with faces that come from the fluorite cube's {110}, 7 layers of cations thick, at its crystal's own lattice, bare. What changes is the phase and its face."], "method": "Plane-wave PAW DFT in VASP 6.6.1, with static nuclei and a 600 eV cutoff, on a neutral periodic film of Zr14O28 with 14 Å of vacuum and a dipole correction. It was cut from the crystal's r²SCAN+rVV10 structure (indexed on a cell of 3.595, 3.595 and 5.204 Å at 90.0°, 90.0° and 90.0°), with a face of 5.084 × 7.275 Å at 90.0°. Energies are on a 2×1 k-mesh that is shifted off Γ. Levels are on a 2×2 one with Γ, which can miss a band's edge, and so are HSE06's energies, as differences from r²SCAN+rVV10's. One-shot HSE06 is HSE06's energy and levels on r²SCAN+rVV10's orbitals, without self-consistency. There is no vibrational energy, substrate or electrode. The learned potential PET-MAD, with an electrostatic term of ours, relaxed 231 arrangements of a face on 1 cut between the layers of cations, with the inside held, and then 34 whole films. It also relaxed 16 starts made from the forms that like films take at another thickness or strain, in a smaller cell or in a like compound. With steps from PET-MAD, r²SCAN+rVV10 relaxed 4 structures, and this is the lowest that keeps the phase. The others ended +0.00, +0.02 and +0.02 eV from it. One that only DFT keeps may have little or no barrier against leaving its phase. No larger cell was searched, and no other phase unless this film or a like one fell into it. Every atom was free, with no symmetry. The other functionals' values are single points on that structure and on its crystal's. By our own marks, a film keeps its phase if at most a twentieth of its middle layers' bonds break, as few are new, and as vectors they lie within 0.3 Å of the crystal's on average, and keep 40% of the differences between their lengths. A bond that moves by over 1.2 Å counts as broken.", "known_errors": ["r²SCAN+rVV10's bare surface energies, as means over Wulff shapes, against 17 measured on oxides, nearly all by calorimetry on powders: 28% off on average (our mark is 25%), and 7 are too large in size; the changes between them are 79% off (mark 50%), and 37 of 49 go the right way. This missed our marks. The measurements disagree too: monoclinic ZrO2 has 3.45 J/m² by its heat of solution (Radha et al., 2009), and 1.93 by that of adsorbing water (Drazin and Castro, 2015).", "r²SCAN+rVV10's shifts of the outer atoms, against 18 from diffraction on TiO2, Al2O3, MgO and ZnO: 64% off on average (our mark is 40%), and 12 are too large in size; 16 of 18 have the right sign. This missed our marks.", "The crystals' ionisation energies in HSE06, one-shot or self-consistent, against 9 from photoemission on oxides and GaN: 7% off on average (our mark is 10%), and 3 are too large in size; the changes between them are 71% off (mark 50%), and 24 of 27 go the right way. This missed our marks.", "A search with twice the effort, from another seed, found a lower form, by over 0.02 J/m², in 0 of 40 bare films that keep their phase. The largest gain was 0.00 J/m², or 0% of their mean surface energy.", "The records give the forms so found, but a film with no such start may have missed as much.", "In PBEsol, Quantum ESPRESSO's energies for each area differ from VASP's by 1.1% on average, in 82 of our bare films.", "On average over the 319 of our bare ZrO2 films that had both, one-shot HSE06 differs from self-consistent HSE06 by 0.2% in the energy for each area, +0.05 eV (+0.6%) in the ionisation energy and +0.12 eV (+2.4%) in the gap."], "thickness_at_the_crystal's_density_nm": 1.27, "r²SCAN+rVV10_phase": "Of the 80 bonds that its middle has as cut, it has broken 2, and it has made 0 new. As vectors they lie 0.27 Å from the crystal's, and have 80% of the differences between their lengths. The coordination there is 6.9. So it keeps its phase.", "energies": {"about": "The film's energy over that of its crystal, for the area of its two faces, so it's their mean.", "surface_energy_J_per_m2": {"r²SCAN+rVV10": 1.896, "r²SCAN": 1.651, "PBEsol": 1.554, "LDA": 1.815, "one-shot HSE06": 1.538, "HSE06": 1.539, "spread_as_percent_of_the_main_value": 19}, "the_compound's_usual_phase": "monoclinic (P2₁/c)", "the_film's_energy_over_that_phase's_crystal_meV_per_cation": {"r²SCAN+rVV10": 686.1, "r²SCAN": 624.2, "PBEsol": 591.1, "LDA": 653.3, "one-shot HSE06": 603.9, "HSE06": 602.7}, "its_own_crystal's_part_of_that_meV_per_cation": {"r²SCAN+rVV10": 60.9, "r²SCAN": 79.8, "PBEsol": 78.7, "LDA": 54.7, "one-shot HSE06": 96.6, "HSE06": 95.3}}, "r²SCAN+rVV10_stress": {"about": "The film's stress beyond its crystal's, as the mean of its two faces. It's positive where a face would shrink, and x is along the cell's first axis.", "surface_stress_N_per_m": {"xx": -2.51, "yy": 6.79, "xy": 0.49}}, "levels_eV": {"the_top's_vacuum_over_the_bottom's": {"r²SCAN+rVV10": 0.0, "r²SCAN": 0.0, "PBEsol": 0.0, "LDA": 0.0, "HSE06": 0.0}, "about_the_edges": "Against the vacuum beside each face. The film's own edges are its last filled and first empty levels, wherever in the film they lie. The crystal's edges are those of the bulk, placed by the mean potential at the middle layers' cations, so they leave out surface states and confinement.", "the_film's_own_edges": {"r²SCAN+rVV10": {"top": {"ionisation_energy": 6.28, "electron_affinity": 2.63}, "bottom": {"ionisation_energy": 6.28, "electron_affinity": 2.63}, "gap": 3.66}, "one-shot HSE06": {"top": {"ionisation_energy": 7.03, "electron_affinity": 2.13}, "bottom": {"ionisation_energy": 7.03, "electron_affinity": 2.13}, "gap": 4.9}, "HSE06": {"top": {"ionisation_energy": 6.98, "electron_affinity": 2.18}, "bottom": {"ionisation_energy": 6.97, "electron_affinity": 2.18}, "gap": 4.79}}, "the_crystal's_edges": {"r²SCAN+rVV10": {"top": {"ionisation_energy": 7.17, "electron_affinity": 2.59}, "bottom": {"ionisation_energy": 7.17, "electron_affinity": 2.59}, "gap": 4.58}, "one-shot HSE06": {"top": {"ionisation_energy": 7.89, "electron_affinity": 2.09}, "bottom": {"ionisation_energy": 7.89, "electron_affinity": 2.09}, "gap": 5.8}, "HSE06": {"top": {"ionisation_energy": 7.87, "electron_affinity": 2.17}, "bottom": {"ionisation_energy": 7.87, "electron_affinity": 2.16}, "gap": 5.7}}}, "r²SCAN+rVV10_structure": {"about": "Coordinations are Hoppe's effective ones, with their weighted bond lengths. An anion's charge is Bader's, with its hydrogens'. A face's anions are those down to 1.2 Å under its outer layer of cations.", "space_group_within_0.05_A": "P-1", "its_cut_leaves_two_like_faces": true, "the_crystal": {"coordination": 6.7, "bond_A": 2.156, "bader_charge_e": 2.69, "anions": ["8 O on 4 cations at 2.23 Å, -1.34 e"]}, "layers_of_cations_from_the_top": {"coordination": [5.2, 6.1, 7.4, 6.0, 7.4, 6.1, 5.2], "bond_A": [2.095, 2.121, 2.191, 2.116, 2.191, 2.121, 2.095], "bader_charge_e": [2.6, 2.66, 2.7, 2.68, 2.7, 2.66, 2.6]}, "spacings_between_them_A": [1.519, 1.978, 1.791, 1.791, 1.978, 1.519], "their_changes_from_the_crystal's_percent": [-16.5, 8.8, -1.5, -1.5, 8.8, -16.5], "each_face's_anions_and_any_foreign_ones_inside": {"top": ["2 O on 2 cations at 2.04 Å, -1.26 e", "2 O on 3 cations at 2.13 Å, -1.32 e"], "bottom": ["2 O on 2 cations at 2.04 Å, -1.26 e", "2 O on 3 cations at 2.13 Å, -1.32 e"]}, "cell_A": [[5.084, 0.0, 0.0], [0.0, 7.275, 0.0], [0.0, 0.0, 26.1]], "fractional_positions": {"O": "0.6430 0.8258 0.7313; 0.1750 0.3899 0.7200; 0.6579 0.3061 0.7059; 0.1934 0.8167 0.7000; 0.7293 0.6030 0.6451; 0.2158 0.1075 0.6413; 0.7148 0.0280 0.6401; 0.2328 0.5463 0.6322; 0.7839 0.3303 0.5805; 0.2940 0.8338 0.5789; 0.7784 0.8017 0.5616; 0.3066 0.3125 0.5558; 0.2535 0.6017 0.5035; 0.7473 0.0955 0.5031; 0.2491 0.0371 0.4969; 0.7431 0.5310 0.4965; 0.6898 0.8202 0.4442; 0.2182 0.3309 0.4384; 0.7027 0.2988 0.4211; 0.2126 0.8025 0.4195; 0.7637 0.5864 0.3678; 0.2818 0.1049 0.3599; 0.7808 0.0251 0.3587; 0.2671 0.5297 0.3549; 0.8029 0.3159 0.3000; 0.3393 0.8267 0.2941; 0.8224 0.7421 0.2800; 0.3534 0.3072 0.2687", "Zr": "0.4755 0.0444 0.7027; 0.4459 0.5832 0.7026; 0.9633 0.3316 0.6558; 0.0072 0.8209 0.6330; 0.5139 0.5668 0.5688; 0.5082 0.0753 0.5685; 0.0034 0.3171 0.5053; 0.9931 0.8155 0.4947; 0.4883 0.0574 0.4315; 0.4827 0.5659 0.4312; 0.9894 0.3119 0.3670; 0.0333 0.8010 0.3442; 0.5506 0.5495 0.2974; 0.5209 0.0886 0.2973"}}, "run_times": ["a crystal's r²SCAN+rVV10 relaxation in VASP, with steps from PET-MAD, 10 runs (12 to 24 atoms): 274 to 1,537 s each on 16 vCPUs (AMD EPYC, Intel Xeon).", "a search of the faces with the learned potential PET-MAD, 2 runs (42 atoms): 212 to 402 s each on 16 vCPUs (Intel Xeon).", "a film's r²SCAN+rVV10 relaxation in VASP, with steps from PET-MAD, 5 runs (42 atoms): 385 to 2,149 s each on 16 vCPUs (AMD EPYC, Intel Xeon).", "relaxations with the learned potential PET-MAD, 2 runs (42 atoms): 89 to 101 s each on 8 vCPUs (AMD EPYC).", "a film's single points in VASP, in r²SCAN+rVV10, r²SCAN, PBEsol and the LDA, with Bader's charges by critic2 (42 atoms): 496 s on 16 vCPUs (AMD EPYC).", "a film's one-shot HSE06 single point in VASP, after one in r²SCAN+rVV10 (42 atoms): 599 s on 16 vCPUs (Intel Xeon).", "a film's HSE06 single point in VASP, after one in r²SCAN+rVV10 (42 atoms): 5,385 s on 32 vCPUs (AMD EPYC).", "a crystal's single points in VASP, in r²SCAN+rVV10, r²SCAN, PBEsol and the LDA, with Bader's charges by critic2 (12 atoms): 152 s on 8 vCPUs (Intel Xeon).", "a crystal's one-shot HSE06 single point in VASP, after one in r²SCAN+rVV10, 3 runs (12 atoms): 183 to 213 s each on 8 vCPUs (AMD EPYC).", "a crystal's HSE06 single point in VASP, after one in r²SCAN+rVV10, 3 runs (12 atoms): 835 to 1,148 s each on 32 vCPUs (AMD EPYC).", "a crystal's single points in VASP, in r²SCAN+rVV10, r²SCAN, PBEsol and the LDA, with Bader's charges by critic2, 2 runs (12 atoms): 155 to 179 s each on 16 vCPUs (AMD EPYC).", "a crystal's r²SCAN+rVV10 relaxation in VASP, with steps from PET-MAD, 2 runs (12 atoms): 330 to 446 s each on 8 vCPUs (Intel Xeon)."]}